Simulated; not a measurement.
{"formula": "ZrSbSe4", "space_group": "C2/m", "property": "electric field gradients and quadrupole couplings", "method": {"name": "r²SCAN+rVV10", "program": "dft", "known_error": "In our tests on 74 crystals, 83 quadrupole couplings of various elements lay typically 10% from the measured ones, and within 25% four times in five, though small ones can be far off."}, "notes": ["The gradients are for atoms at rest. Vzz is the tensor's principal value of largest size. A coupling is the size of eQVzz/h, for the isotope's tabulated quadrupole moment Q (Stone, IAEA, INDC(NDS)-0833, 2021). A site's number counts its element's sites in the structure's order.", "Spin–orbit coupling is left out, which can move the gradients at and beside Sb. In our tests it moved some heavy elements' by next to nothing, and Bi's in Bi₂Se₃ by over half."], "caution": "Some of these results are doubtful; see the notes after them.", "values": {"sites": {"Zr": {"Vzz_1e21_V_per_m2": -0.53, "asymmetry": 0.18, "isotope": "91Zr", "quadrupole_coupling_size_MHz": 2.28, "highest_NQR_line_MHz": 0.678}, "Sb": {"Vzz_1e21_V_per_m2": 4.36, "asymmetry": 0.21, "Vzz_axis": "at 39° to its shortest bond (to Se)", "isotope": "121Sb", "quadrupole_coupling_size_MHz": 57.2, "highest_NQR_line_MHz": 17.0}, "Se1": {"Vzz_1e21_V_per_m2": -24.7, "asymmetry": 0.11}, "Se2": {"Vzz_1e21_V_per_m2": 21.6, "asymmetry": 0.01}}}, "structure": {"cell": {"a": 12.607, "b": 3.807, "c": 6.781, "beta": 99.13}, "sites": [["Zr", "2a", 0, 0, 0], ["Sb", "2d", 0, 0.5, 0.5], ["Se", "4i", 0.1278, 0, 0.3607], ["Se", "4i", 0.3753, 0, 0.128]], "relaxed_in": "r²SCAN+rVV10", "starting_structure": "a calculated one from the Alexandria database"}, "ground_state": {"method": "r²SCAN+rVV10", "program": "dft", "energy_above_hull_meV_per_atom": 69, "magnetic_order": "none"}, "notes_on_the_results": {"notes": ["By Löwdin's projections, Sb's p orbital along the axis of Vzz holds 0.81 electrons, and the two across it 0.84 each on average. These counts move charge from anions to cations, so they compare only between sites with like neighbours, and to about 0.03 electron. In our tests an imbalance of under 0.2 electron followed the gradient poorly.", "At Zr, Se1 and Se2, a coarser mesh of k-points may change the gradient by up to a quarter, or by 0.04 × 10²¹ V/m² where it is small."]}, "run_times": {"this_property": ["r²SCAN+rVV10 single point with electric field gradients, 2 runs (6 atoms): 14 s (1,250 k-points) and 22 s (2,592 k-points) on 16 vCPUs (AMD EPYC).", "r²SCAN+rVV10 single point (6 atoms, 588 k-points): 14 s on 16 vCPUs (AMD EPYC).", "Together these used 13 vCPU-minutes."]}}